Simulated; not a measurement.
{"formula": "Ga2Se5", "space_group": "I4/m", "property": "refractive index and optical absorption", "method": {"name": "r²SCAN+rVV10 by independent particles, moved to HSE06's gap, without excitons, local fields, phonons or spin–orbit coupling", "program": "dft", "known_error": "In our tests on 54 crystals with direct gaps over 1.2 eV, it missed the refractive index measured below the gap by 3% on average, while Abbe numbers were about a quarter too high, and absorption near the edge was often only half the measured."}, "notes": ["Local fields, which are strong in a molecule or a molecular ion, would lower the index most along its bonds, and can halve the birefringence.", "The onsets share the error of HSE06's gap. In our tests on 150 semiconductors to which it gave 1 to 4 eV, HSE06 missed the measured gap by 0.3 eV on average, and was up to about 1 eV too narrow in ionic ones.", "Coordinates of k are in the reciprocal axes of the conventional cell.", "The remaining notes are on the crystal's structure and ground state.", "The gap in r²SCAN+rVV10 is typically 20 to 30% too narrow, by our tests."], "caution": "The crystal's structure or ground state is in some doubt; see the notes after the results.", "structure": {"cell": {"a": 7.283, "c": 6.425}, "sites": [["Ga", "4d", 0, 0.5, 0.25], ["Se", "2a", 0, 0, 0], ["Se", "8h", 0.1752, 0.3214, 0]], "relaxed_in": "r²SCAN+rVV10", "starting_structure": "a calculated one from the Alexandria database"}, "values": {"refractive_index_at_long_wavelengths": 3.17, "electronic_permittivity": 10.0, "refractive_index_at_589_nm": 3.76, "refractive_index_at_589_nm_by_polarisation": {"across c": 4.13, "along c": 2.91}, "birefringence_at_long_wavelengths": 0.701, "birefringence_at_589_nm": 1.219, "abbe_number": null, "onset_of_direct_absorption_at_1_per_μm_eV": 2.36, "onset_above_band_gap_eV": 0.07, "onset_of_direct_absorption_at_10_per_μm_eV": 2.68, "direct_absorption_at_589_nm_per_μm": 0, "efficiency_of_an_ideal_solar_cell_0.5_μm_thick_by_direct_absorption_percent": 14.5}, "ground_state": {"method": "r²SCAN+rVV10", "program": "dft", "energy_above_hull_meV_per_atom": 39, "magnetic_order": "none"}, "notes_on_the_results": {"notes": ["Every transition is moved up by 0.40 eV, which makes the least direct gap 2.35 eV, as in HSE06. The band gap in HSE06 is 2.28 eV, and without phonons nothing is absorbed between the two.", "The transition across r²SCAN+rVV10's least direct gap, at a point near k = (0.29, 0.15, 0.01), is allowed: its Kane energy 2|p|²/m is 2.19 eV, as a mean over polarisations (3.3 across c and 0.03 along c).", "Some polarisation reaches 1 per μm at 2.35 eV, and at 2.54 eV all of them do, a spread of 0.19 eV. By axis, it is first reached at 2.35 eV across c and 2.54 eV along c.", "Up to 9 eV, the mean ε₂, smoothed, has peaks of 22 at 3.2 eV and 8.2 at 7.4 eV.", "The mean index rises by 0.8439 from 656 to 486 nm, for an Abbe number of 3.3, which doesn't count, since the crystal absorbs at or near those wavelengths.", "Sunlight (AM1.5G) offers 9.2 mA/cm² above the band gap of 2.28 eV, of which a film 500 nm thick on a mirror, with no reflection at its front, absorbs 7.9 by direct transitions. With only the radiative loss of a perfect absorber with that gap, a film's efficiency would be 14.5%.", "The remaining notes are on the crystal's structure and ground state.", "Another structure of this formula, one from OQMD in space group C2/m, lies 6 meV per atom below the crystal."]}, "run_times": {"this_property": ["HSE06 single point with band energies (7 atoms, 4×4×4 k-mesh, bands at 4 k-points): 18 s on 16 vCPUs (AMD EPYC).", "r²SCAN+rVV10 single point with independent-particle optics, 2 runs (7 atoms, 96 k-points): 13 s (1 k-point for the optics, 13 empty bands) and 2.5 min (32 empty bands) on 4 vCPUs (AMD EPYC).", "Together these used 16 vCPU-minutes."]}}